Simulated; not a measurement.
{"formula": "LaP7", "space_group": "P2_1/c", "property": "effective masses", "method": {"name": "r²SCAN without spin–orbit coupling or phonons, as the bare bands' conductivity masses, averaged over each edge's carriers at 300 K", "program": "The DFT code and BoltzTraP2 26.3.1", "known_error": "In our tests against HSE06 with spin–orbit coupling, r²SCAN's mean masses were 8% off for the electrons of 12 semiconductors and 13% off for the holes of nine, which were mostly too light."}, "notes": ["A carrier's mass is the harmonic mean over directions.", "The distance to the next band is the least at one k-point, among the states within 0.1 eV of the edge.", "Coordinates of k are in the reciprocal axes of the conventional cell."], "structure": {"cell": {"a": 7.047, "b": 11.763, "c": 10.342, "beta": 129.55}, "sites": [["La", "4e", 0.1136, 0.1511, 0.2159], ["P", "4e", 0.1629, 0.0113, 0.5089], ["P", "4e", 0.2682, 0.6002, 0.6802], ["P", "4e", 0.2874, 0.7195, 0.2493], ["P", "4e", 0.2966, 0.6613, 0.0493], ["P", "4e", 0.3146, 0.0353, 0.9094], ["P", "4e", 0.3163, 0.189, 0.0286], ["P", "4e", 0.3621, 0.1136, 0.7375]], "relaxed_in": "r²SCAN", "starting_structure": "a calculated one from the Materials Project"}, "values": {"electron_mass_mₑ": 0.91, "electron_masses_by_direction_mₑ": {"at 12° from the normal to the bc plane": 0.38, "at 12° from c": 2.8, "along b": 3.0}, "electron_density_of_states_mass_mₑ": 2.0, "effective_density_of_conduction_states_at_300_K_per_cm3": 7.2e+19, "conduction_bottom_at": "zone-boundary point k = (0.5, 0, 0)", "distance_to_the_next_conduction_band_eV": 0.0, "hole_mass_mₑ": 1.5, "hole_masses_by_direction_mₑ": {"at 24° from c": 0.99, "at 24° from the normal to the bc plane": 1.5, "along b": 3.0}, "hole_density_of_states_mass_mₑ": 3.4, "effective_density_of_valence_states_at_300_K_per_cm3": 1.5e+20, "valence_top_at": "near k = (0.23, 0.4, 0.17)", "distance_to_the_next_valence_band_eV": 0.0}, "ground_state": {"method": "r²SCAN", "program": "dft", "energy_above_hull_meV_per_atom": 0, "magnetic_order": "none"}, "notes_on_the_results": {"notes": ["The remaining notes are on the crystal's structure and ground state.", "At its size, the gap in r²SCAN is typically 20 to 40% too narrow, by our tests, and can be under half the real one."]}, "run_times": {"this_property": ["r²SCAN single point with band energies, 6 runs (32 atoms, 18 k-points): from 18 s (bands at 32 k-points) to 79 s (bands at 320 k-points) on 16 vCPUs (AMD EPYC), summing to 5.0 min.", "r²SCAN single point with band energies (32 atoms, 18 k-points, bands at 2 k-points): 16 s on 4 vCPUs (AMD EPYC).", "BoltzTraP2, band interpolation and Boltzmann transport (32 atoms, 6 bands, 568 irreducible k-points): 13 s on 4 vCPUs (Intel Xeon).", "Together these used 82 vCPU-minutes."]}}